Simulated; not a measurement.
{"formula": "LiInSeS", "space_group": "I2_12_12_1", "property": "relaxed structure and formation energy", "method": {"name": "r²SCAN", "program": "dft", "known_error": "On compounds other than oxides and halides in our tests, it missed measured formation enthalpies by 0.06 eV per atom and volumes by 1.6% on average. Its competing phases and elements may have used any of our builds. Put on one zero, their energies agreed within 0.13 meV per atom in nine of ten, but about one magnetic run in fifty ended in another state."}, "notes": ["A learned potential took the relaxation's first steps, and DFT finished it. No distortion of lower symmetry was looked for, except any that an order of spins or orbitals brings, so the crystal may be unstable against one.", "The hull is built from a list of measured and predicted phases of these elements, in the same method. Most of those were relaxed by a learned potential and then loosely by DFT, which in a few left the potential's cell as it was.", "Our list of phases has no other structure of this formula, so none was compared.", "The gap in r²SCAN is typically 20 to 30% too narrow, by our tests."], "structure": {"cell": {"a": 5.783, "b": 5.907, "c": 11.469}, "sites": [["Li", "4c", 0, 0.25, 0.1118], ["In", "4c", 0, 0.25, 0.6234], ["Se", "4a", 0.2327, 0, 0.25], ["S", "4b", 0.25, 0.5043, 0]], "relaxed_in": "r²SCAN", "before_relaxation": {"source": "a calculated one from the Open Quantum Materials Database", "space_group": "I2_12_12_1", "cell": {"a": 5.8, "b": 5.9, "c": 11.595}, "sites": [["Li", "4c", 0, 0.25, 0.1121], ["In", "4c", 0, 0.25, 0.6232], ["Se", "4a", 0.23, 0, 0.25], ["S", "4b", 0.25, 0.5014, 0]]}}, "values": {"formation_energy_eV_per_atom": -1.089, "energy_above_hull_meV_per_atom": 4, "cohesive_energy_eV_per_atom": 3.45, "band_gap_eV": 2.4, "gap_is_direct": true, "least_direct_gap_eV": 2.4, "density_g_per_cm3": 3.95, "volume_Å3_per_atom": 24.49, "magnetic_order": "none", "dimensions_of_bonding": 3, "is_polar": false, "nearest_neighbours_Å": {"Li–S": 2.45, "In–S": 2.49, "Li–Se": 2.55}, "neighbours": {"Li": "2 S at 2.45 Å and 2 Se at 2.55 Å [LiS₂Se₂ tetrahedron, angles 103 to 117°]", "In": "2 S at 2.49 Å and 2 Se at 2.58 Å [InS₂Se₂ tetrahedron]", "Se": "2 Li at 2.55 Å and 2 In at 2.58 Å", "S": "2 Li at 2.45 Å and 2 In at 2.49 Å"}, "shortest_distances_of_other_pairs_Å": {"Li–Li": 3.86, "Li–In": 4.0}, "lowest_mixture_of_other_formulas": [{"formula": "LiInS2", "space_group": "Pna2_1", "share_of_atoms": 0.5, "formation_energy_eV_per_atom": -1.134, "structure_is_from": "the Materials Project"}, {"formula": "LiInSe2", "space_group": "I-42d", "share_of_atoms": 0.5, "formation_energy_eV_per_atom": -1.051, "structure_is_from": "the Materials Project"}], "energy_above_that_mixture_meV_per_atom": 4}, "notes_on_the_results": {"notes": ["Through its 2 Se and 2 S, Li shares corners with 4 Li (Li–S/Se–Li 104 to 116°) and 8 In. Through its 2 Se and 2 S, In shares corners with 8 Li and 4 In (In–S/Se–In 107 to 109°).", "The formation energy is relative to bcc Li, tetragonal In, trigonal Se and orthorhombic S₈.", "No moments survive from a start with parallel spins.", "The band gap is direct, at Γ."]}, "run_times": {"relaxation_and_ground_state": ["The learned potential PET-MAD, first guess at the structure, which DFT may not use (8 atoms): 11 s on 4 vCPUs (AMD EPYC).", "r²SCAN single point, 2 runs (8 atoms): 20 s (48 k-points, spin-polarised) and 20 s (200 k-points) on 4 vCPUs (Intel Xeon).", "r²SCAN relaxation (8 atoms, 48 k-points, 5 steps): 16 s on 4 vCPUs (Intel Xeon).", "r²SCAN single point with band energies, 2 runs (8 atoms, 48 k-points): 9 s (bands at 4 k-points) and 23 s (bands at 76 k-points) on 4 vCPUs (Intel Xeon).", "Together these used 6.6 vCPU-minutes."]}}